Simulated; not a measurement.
{"formula": "LuGa", "space_group": "Cmcm", "property": "plasma frequency and Fermi velocity", "method": {"name": "r²SCAN", "program": "The DFT code and BoltzTraP2 26.3.1", "known_error": "In our tests on 28 metals, its plasma frequencies missed the measured ones by 13% in the median and were mostly too high, most of all in the magnets Fe and FeSn, at 1.7 and 2.6 times the measured."}, "notes": ["BoltzTraP2 interpolated the bands from 385 irreducible k-points. The sums over the Fermi surface are at 300 K, without spin–orbit coupling. The plasma frequency is Drude's, unscreened. All electrons are taken to have one mean free path λ, which isn't calculated. Correlations that make electrons heavier are left out.", "These are the figures of the magnetic order that is given, and can change much with that order."], "caution": "The crystal's structure or ground state is in some doubt; see the notes after the results.", "structure": {"cell": {"a": 4.206, "b": 10.52, "c": 3.975}, "sites": [["Lu", "4c", 0, 0.1391, 0.25], ["Ga", "4c", 0, 0.4227, 0.25]], "relaxed_in": "r²SCAN", "starting_structure": "a calculated one from the Materials Project"}, "values": {"plasma_frequency_eV": 3.79, "rms_fermi_velocity_1e5_m_per_s": 4.76, "resistivity_times_mean_free_path_1e-16_ohm_m2": 17.2, "lowest_plasma_frequency_eV": 3.15, "highest_plasma_frequency_eV": 4.29, "resistivity_times_mean_free_path_along_best_axis_1e-16_ohm_m2": 13.4, "resistivity_times_mean_free_path_along_worst_axis_1e-16_ohm_m2": 24.3, "spin_polarisation_of_current_percent": 31}, "ground_state": {"method": "r²SCAN", "program": "dft", "energy_above_hull_meV_per_atom": 0, "magnetic_order": "ferromagnetic", "kind_of_order_is_decided_in_this_method": false}, "notes_on_the_results": {"notes": ["The plasma frequency is 4.29 eV along c, 3.84 along a and 3.15 along b, with a root mean square of 3.79.", "The resistivity times λ is 13.4 × 10⁻¹⁶ Ω m² along c, 17.1 along a and 24.3 along b, with a harmonic mean of 17.2.", "The mean plasma frequency is 3.06 eV for the majority spin and 2.23 eV for the minority spin, which add in squares. In these sums the two spins have 0.34 and 0.20 states per eV and atom, with root-mean-square velocities of 4.83 and 4.62 × 10⁵ m/s. With one relaxation time, the current's spin polarisation is 31%, in favour of the majority spin.", "The remaining notes are on the crystal's structure and ground state.", "The magnetic order is undecided, since the lowest states are too close to rank with confidence. DFT often gives a metal weak moments that the real one lacks, so this one's may not be real."]}, "run_times": {"this_property": ["r²SCAN single point with band energies, 3 runs (4 atoms, 2,496 k-points, spin-polarised): from 25 s (bands at 320 k-points) to 34 s (bands at 161 k-points) on 16 vCPUs (AMD EPYC), summing to 86 s.", "BoltzTraP2, band interpolation and Boltzmann transport, 2 runs (4 atoms, 10 bands): 10 s (385 irreducible k-points) and 11 s (161 irreducible k-points) on 4 vCPUs (AMD EPYC).", "Together these used 24 vCPU-minutes."]}}